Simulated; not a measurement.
{"formula": "Nb2MnRu", "space_group": "Fm-3m", "property": "Mössbauer parameters", "of": {"nucleus": "99Ru"}, "method": {"name": "r²SCAN", "program": "dft", "known_error": "In our tests its isomer shifts missed 11 measured ones by 0.06 mm/s on average, of a range of 1.9."}, "notes": ["The parameters are for atoms at rest. Velocities are for the γ ray of 89.4 keV. The coupling is eQVzz, for the excited level's tabulated quadrupole moment Q of +231 mb (Stone, IAEA, INDC(NDS)-0833, 2021).", "The hyperfine field rests on the calculated magnetic order, leaves out its orbital and dipolar parts, which can be as large, and isn't given as a value. In our tests on two oxides, with parallel spins, it was 0.9 and 2.9 times the measured one.", "The isomer shift is against Ru metal, from the density at the nucleus by a straight line that is fitted to the measured shifts of 11 sites. Four of those are complex ions, which we calculated in salts of our own choice. We haven't compared this nucleus's calculated couplings with measured ones.", "The gradients are those of the magnetic state, whose order, uneven filling of the orbitals or slight distortion can give a site a gradient or an asymmetry that the structure's symmetry forbids.", "The remaining notes are on the crystal's structure and ground state.", "r²SCAN can give a metal moments that are too large, or that the real one lacks, and can choose the wrong order."], "caution": "The crystal's structure or ground state is in some doubt; see the notes after the results.", "values": {"sites": {"Ru": {"isomer_shift_mm_per_s": 0.24, "quadrupole_coupling_mm_per_s": -0.12, "Vzz_1e21_V_per_m2": -1.59, "asymmetry": 0, "Vzz_axis": "along ⟨100⟩", "contact_hyperfine_field_T": null}}}, "structure": {"cell": {"a": 6.246}, "sites": [["Nb", "8c", 0.25, 0.25, 0.25], ["Mn", "4a", 0, 0, 0], ["Ru", "4b", 0.5, 0.5, 0.5]], "relaxed_in": "r²SCAN", "starting_structure": "a calculated one from the Alexandria database"}, "ground_state": {"method": "r²SCAN", "program": "dft", "energy_above_hull_meV_per_atom": 121, "magnetic_order": "antiferromagnetic"}, "notes_on_the_results": {"notes": ["At Ru the calculation gives a contact hyperfine field of size 1.4 T.", "The structure's symmetry would allow no gradient at Ru, but the magnetic order, or a distortion too slight to be shown, breaks that symmetry.", "The remaining notes are on the crystal's structure and ground state.", "In its magnetic order, a distortion strains the crystal by up to 0.7%, which is averaged out in the structure that is given."]}, "run_times": {"this_property": ["r²SCAN single point with electric field gradients, 5 runs (8 atoms, spin-polarised): from 34 s (1,400 k-points) to 90 s (3,042 k-points) on 16 vCPUs, summing to 4.2 min.", "r²SCAN single point (8 atoms, 1,728 k-points, spin-polarised): 69 s on 16 vCPUs (Intel Xeon).", "Together these used 86 vCPU-minutes."]}}